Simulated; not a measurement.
{"formula": "C7H10O4S2", "space_group": "Cc", "property": "relaxed structure and formation energy", "method": {"name": "r²SCAN+rVV10", "program": "dft", "known_error": "On molecular and organic crystals with hydrogen in our tests, none with a Hubbard U, it put 14 formation energies 0.1 eV per atom below their measured enthalpies, and made volumes 5% too small, on average. Its competing phases and elements may have used any of our builds. Put on one zero, their energies agreed within 0.13 meV per atom in nine of ten, but about one magnetic run in fifty ended in another state."}, "notes": ["The hull is built from a list of measured and predicted phases of these elements, in the same method. Most of those were relaxed by a learned potential and then loosely by DFT, which in a few left the potential's cell as it was.", "The formation energy leaves out zero-point energy, which matters with so much hydrogen.", "The cohesive energy is relative to free atoms, and not to free molecules.", "An organic compound can lie far above the hull and still keep, since its bonds change only over high barriers.", "The groups are judged by their atoms' distances, and leave out bonds to metals.", "A label such as C1 counts that element's sites, in the structure's order.", "The formation energy is relative to graphite, H₂ molecules, O₂ molecules and orthorhombic S₈.", "Our list of phases has no other structure of this formula, so none was compared.", "In a crystal of molecules, the gap in r²SCAN+rVV10 was typically 35 to 45% narrower than by G₀W₀ in our tests."], "structure": {"cell": {"a": 13.131, "b": 7.3, "c": 9.786, "beta": 100.77}, "sites": [["C", "4a", 0, 0.0284, 0], ["C", "4a", 0.06, 0.1191, 0.5882], ["C", "4a", 0.1467, 0.3877, 0.2148], ["C", "4a", 0.2742, 0.3976, 0.0758], ["C", "4a", 0.303, 0.1118, 0.9484], ["C", "4a", 0.3549, 0.2837, 0.0213], ["C", "4a", 0.362, 0.0621, 0.4597], ["H", "4a", 0.0474, 0.1031, 0.9382], ["H", "4a", 0.1022, 0.2081, 0.5287], ["H", "4a", 0.0822, 0.418, 0.1306], ["H", "4a", 0.1141, 0.0615, 0.6758], ["H", "4a", 0.1228, 0.2918, 0.2873], ["H", "4a", 0.1761, 0.5143, 0.2665], ["H", "4a", 0.32, 0.1641, 0.3902], ["H", "4a", 0.3741, 0.1118, 0.5673], ["H", "4a", 0.4387, 0.036, 0.4352], ["H", "4a", 0.4622, 0.378, 0.5619], ["O", "4a", 0.2154, 0.13, 0.8825], ["O", "4a", 0.2276, 0.2965, 0.1588], ["O", "4a", 0.2566, 0.4425, 0.5488], ["O", "4a", 0.4503, 0.2812, 0.8], ["S", "4a", 0.3983, 0.4178, 0.8773], ["S", "4a", 0.4657, 0.2471, 0.1613]], "relaxed_in": "r²SCAN+rVV10", "before_relaxation": {"source": "a measured one from the Crystallography Open Database", "space_group": "Cc", "cell": {"a": 13.194, "b": 7.575, "c": 9.979, "beta": 100.2}, "sites": [["C", "4a", 0, 0.0175, 0], ["C", "4a", 0.0591, 0.1239, 0.5856], ["C", "4a", 0.1524, 0.3767, 0.2144], ["C", "4a", 0.2773, 0.3899, 0.075], ["C", "4a", 0.3071, 0.1151, 0.9483], ["C", "4a", 0.3579, 0.2815, 0.0202], ["C", "4a", 0.3629, 0.0551, 0.4631], ["H", "4a", 0.0452, 0.0832, 0.9515], ["H", "4a", 0.0957, 0.1972, 0.5303], ["H", "4a", 0.1014, 0.4236, 0.1426], ["H", "4a", 0.1089, 0.0714, 0.6579], ["H", "4a", 0.1208, 0.293, 0.2663], ["H", "4a", 0.182, 0.471, 0.2727], ["H", "4a", 0.3264, 0.1397, 0.4009], ["H", "4a", 0.3675, 0.0974, 0.5547], ["H", "4a", 0.4309, 0.0387, 0.4434], ["H", "4a", 0.4699, 0.401, 0.557], ["O", "4a", 0.2222, 0.1334, 0.8825], ["O", "4a", 0.2318, 0.2906, 0.1567], ["O", "4a", 0.2599, 0.4606, 0.5501], ["O", "4a", 0.4528, 0.2813, 0.8059], ["S", "4a", 0.401, 0.4105, 0.8824], ["S", "4a", 0.467, 0.245, 0.1569]]}}, "values": {"formation_energy_eV_per_atom": -0.344, "energy_above_hull_meV_per_atom": 241, "cohesive_energy_eV_per_atom": 4.47, "band_gap_eV": 3.26, "gap_is_direct": false, "least_direct_gap_eV": 3.29, "density_g_per_cm3": 1.6, "volume_Å3_per_atom": 10.02, "magnetic_order": "none", "covalent_groups_of_non_metals_per_formula_unit": {"C7H10O4S2": 1}, "dimensions_of_bonding": 0, "is_polar": true, "nearest_neighbours_Å": {"C–H": 1.08, "C–O": 1.21, "C–C": 1.48, "O–S": 1.49, "C–S": 1.81}, "neighbours": {"C1 and C2": "2 H at 1.09 Å (109 to 111° apart), 1 C at 1.51 Å and 1 S at 1.81 to 1.82 Å (C–C–S 107 to 108°)", "C3": "3 H (1 at 1.08 and 2 at 1.09 Å) and 1 O at 1.45 Å", "C4": "2 O at 1.21 and 1.33 Å (125° apart) and 1 C at 1.52 Å", "C5": "1 O at 1.22 Å and 2 C at 1.48 and 1.54 Å", "C6": "2 C at 1.52 and 1.54 Å (109° apart) and 2 S at 1.82 and 1.89 Å", "C7": "3 H (2 at 1.09 and 1 at 1.10 Å) and 1 C at 1.48 Å", "H1, H2, H3, H4, H5, H6, H7, H8, H9 and H10": "1 C at 1.08 to 1.10 Å", "O1 and O3": "1 C at 1.21 to 1.22 Å", "O2": "2 C at 1.33 and 1.45 Å (115° apart)", "O4": "1 S at 1.49 Å", "S1": "1 O at 1.49 Å and 2 C at 1.81 and 1.89 Å", "S2": "2 C at 1.82 Å (98° apart)"}, "lowest_mixture_of_other_formulas": [{"formula": "H2O", "space_group": "R-3", "share_of_atoms": 0.522, "formation_energy_eV_per_atom": -1.067, "structure_is_from": "the Materials Project"}, {"formula": "C", "share_of_atoms": 0.283}, {"formula": "CH4", "space_group": "I-43m", "share_of_atoms": 0.109, "formation_energy_eV_per_atom": -0.258, "structure_is_from": "the Materials Project"}, {"formula": "S", "share_of_atoms": 0.087}], "energy_above_that_mixture_meV_per_atom": 241}, "measured": ["Measured at 298 K: a = 13.194 Å, b = 7.575 Å, c = 9.979 Å and β = 100.20° (Journal of Organic Chemistry, 2007; COD 4023132). The relaxed volume is 6.1% smaller. In the measured cell, the relaxed fractional coordinates put every atom but H within 0.14 Å of its measured place, and every H within 0.34 Å. A measured place of H is often rough, above all where it was found with X-rays, which hardly see H and put it too near the atom that it is bonded to.", "Measured: volume 10.67 Å³/atom (298 K, diffraction)."], "notes_on_the_results": {"notes": ["DFT reaches this structure both by itself and after a learned potential has taken the relaxation's first steps. No distortion of lower symmetry was looked for, except any that an order of spins or orbitals brings, so the crystal may be unstable against one.", "Its volume ends 6% smaller than in the measured structure from which it began. The calculation leaves out thermal and zero-point expansion.", "The strongest bonds, judged by their lengths, form separate C₇H₁₀O₄S₂ groups, and the shortest contact between those is H–O at 2.26 Å. Between atoms other than H it is C–O at 3.11 Å.", "No moments survive from a start with parallel spins.", "The band gap is indirect, from the zone-boundary point k = (0.5, 0.5, 0) to the zone-boundary point k = (1, 0, 0). The least direct gap lies at the zone-boundary point k = (1, 0, 0). Here k is in the reciprocal axes of the conventional cell."]}, "run_times": {"relaxation_and_ground_state": ["The learned potential PET-MAD, first guess at the structure, which DFT may not use (46 atoms): 24 s on 4 vCPUs (Intel Xeon).", "r²SCAN+rVV10 single point, 2 runs (46 atoms, 18 k-points, spin-polarised): 13 s each on 16 vCPUs (AMD EPYC).", "r²SCAN+rVV10 relaxation, 4 runs (46 atoms): from 14 s (18 k-points, 5 steps) to 38 s (18 k-points, 15 steps) on 16 vCPUs (AMD EPYC), summing to 96 s.", "r²SCAN+rVV10 single point with band energies, 2 runs (46 atoms, 30 k-points): 16 s (bands at 29 k-points) and 23 s (bands at 66 k-points) on 16 vCPUs (AMD EPYC).", "Together these used 45 vCPU-minutes."]}}